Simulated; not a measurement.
{"series": "recombinative desorption, as the site's atoms change (reaction: Br* + H* → HBr(g); crystal: Ge; face: (001)-2×1; cover of the other sites: none; site: neighbouring atoms of two dimers in one row)", "what_changes": "the site's atoms", "about": "These values are gathered from the members' own records, and the series may have further members that aren't given here. A pair of members is compared in the methods that have both. The methods disagree on it if two put it in opposite orders, each by more than any stated margin, and it's otherwise too close to tell if one is within that margin. Signs are counted likewise. A percentage is null where the mean size is within the margin. Agreement between methods doesn't show that they're right.", "quantities": [{"quantity": "the reaction energy, in eV", "methods_and_checks": ["Plane-wave PAW DFT on slabs in the DFT code, with no zero-point terms. A learned potential proposed the structures, r²SCAN+rVV10 converged them, and any other method is a single point on those. This sort of step missed our check against measurements. Against 6 measured barriers to the desorption of H₂ from Si, Ge and diamond, and of HCl and HBr from Ge, with zero-point terms added and the lowest of our mechanisms for each, r²SCAN+rVV10 was off by 0.33 eV on average (15% of their mean size), and too high in 4. On the same structures the error was 0.34 eV (15%) in HSE06-D3(BJ), 0.43 eV (19%) in rev-vdW-DF2, 0.49 eV (21%) in RPBE. Of 8 differences over 0.3 eV between those cases, r²SCAN+rVV10 had the right sign in 8, and was off by 0.63 eV (39%) on average. Most of the references rest on desorption peaks with an assumed prefactor, and are uncertain by about 15%. The largest misses, on diamond, are each for one mechanism. RPBE has no dispersion term, so can put a state that dispersion binds, as it does a large adsorbed molecule, far too high. The methods' agreement is therefore also counted without it."], "members": [{"member": "at neighbouring atoms of two dimers in one row (Ge–Br and Ge–H)", "r²SCAN+rVV10": 1.97, "HSE06-D3(BJ)": 1.94, "rev-vdW-DF2": 1.64, "RPBE": 1.29}, {"member": "at neighbouring atoms of two dimers in one row (Ge–Br and Sn–H)", "r²SCAN+rVV10": 1.56, "HSE06-D3(BJ)": 1.56, "rev-vdW-DF2": 1.25, "RPBE": 0.87}], "agreement": {"margin": 0.03, "all methods but RPBE": {"on_each_member's_sign": {"agree": 2, "disagree": 0}, "on_each_pair's_order": {"agree": 1, "disagree": 0}}, "all methods": {"on_each_member's_sign": {"agree": 2, "disagree": 0}, "on_each_pair's_order": {"agree": 1, "disagree": 0}}, "HSE06-D3(BJ) against r²SCAN+rVV10": {"on_each_member's_sign": {"agree": 2, "disagree": 0}, "on_each_pair's_order": {"agree": 1, "disagree": 0}, "mean_difference": -0.015, "mean_absolute_difference_as_percent_of_the_mean_size": 0.8, "mean_absolute_difference_in_changes_between_members_as_percent_of_their_mean_size": 7.3}, "rev-vdW-DF2 against r²SCAN+rVV10": {"on_each_member's_sign": {"agree": 2, "disagree": 0}, "on_each_pair's_order": {"agree": 1, "disagree": 0}, "mean_difference": -0.32, "mean_absolute_difference_as_percent_of_the_mean_size": 18.1, "mean_absolute_difference_in_changes_between_members_as_percent_of_their_mean_size": 4.9}, "RPBE against r²SCAN+rVV10": {"on_each_member's_sign": {"agree": 2, "disagree": 0}, "on_each_pair's_order": {"agree": 1, "disagree": 0}, "mean_difference": -0.685, "mean_absolute_difference_as_percent_of_the_mean_size": 38.8, "mean_absolute_difference_in_changes_between_members_as_percent_of_their_mean_size": 2.4}}}]}